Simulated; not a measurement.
{"formula": "CH4CsN3", "space_group": "Pnma", "property": "lattice thermal conductivity", "of": {"temperature_K": 300}, "method": {"name": "the phonons' Boltzmann equation with three-phonon, four-phonon and isotope scattering, and wave-like tunnelling between branches, on forces from r²SCAN+rVV10", "program": "The DFT code, phono3py 4.13 and FourPhonon 1.3, with our own scripts for the force constants", "known_error": "In our tests near 300 K, some in PBEsol, crystals that were too anharmonic for this method or had imaginary modes came out at 0.3 to 4 times the measured value."}, "notes": ["The crystal is taken as perfectly ordered, and any mixing of its elements on one kind of site, as in a solid solution, would usually lower the conductivity, and greatly if their masses differ widely.", "An element's sites are numbered in the order in which the structure lists them.", "Wavevectors q are in the reciprocal axes of the conventional cell.", "The remaining notes are on the crystal's structure and ground state.", "The gap in r²SCAN+rVV10 is typically 20 to 30% too narrow, by our tests."], "caution": "Some of these results are doubtful; see the notes after them.", "values": {"conductivity_W_per_m_K": null}, "structure": {"cell": {"a": 7.042, "b": 7.17, "c": 7.748}, "sites": [["Cs", "4c", 0.0167, 0.25, 0.0787], ["C", "4c", 0.1225, 0.25, 0.6307], ["N", "4c", -0.0128, 0.25, 0.5026], ["N", "8d", 0.1805, 0.0813, 0.6834], ["H", "8d", 0.0598, 0.6277, 0.5501], ["H", "8d", 0.2162, 0.5997, 0.2742]], "relaxed_in": "r²SCAN+rVV10", "starting_structure": "a calculated one from the Materials Project"}, "ground_state": {"method": "r²SCAN+rVV10", "program": "dft", "energy_above_hull_meV_per_atom": 0, "magnetic_order": "none"}, "notes_on_the_results": {"notes": ["The conductivity isn't settled, since at 300 K the calculated widths of its phonons are on average 77.4% of their frequencies, counting none as over 100%, and we trust this perturbation theory only up to 8%. Without four-phonon scattering, whose calculated rates are unsure once they are so high, the mean width would be 40.6%. The fitted force constants give no imaginary phonon.", "The solution itself came to 2.05 W/(m K), as a mean over directions. That and the figures below may be far off, and count as no values. In our tests, crystals that were too anharmonic mostly came out at 0.4 to 0.9 times their measured conductivities, but CuI at 4 times. The force constants were fitted to the forces in 40 randomly displaced supercells, with Born charges found by perturbation theory with r²SCAN.", "By direction, the solution came to 1.86 W/(m K) along a, 2.39 along b and 1.90 along c. These values by direction aren't settled, since the mesh of phonons is too coarse for them.", "The heat capacity is 1.73 MJ/(m³ K). In displacements as large as classical thermal motion's, the cubic forces are 15% of the harmonic ones. The strongest bonds set that figure, which says little of a loosely held atom. Over all the modes, most of which carry little heat, the phonons' widths are on average 77.4% of their frequencies, and would be 40.6% without four-phonon scattering. Four-phonon collisions make 40% of the scattering of those that carry the heat.", "Half of the heat is carried by phonons below 35 cm⁻¹, and nine tenths below 227, in a spectrum that reaches 3444 and whose widest gap runs from 1728 to 3221. Half is carried by free paths of over 0.58 nm, in modes that hold 0.35% of the heat capacity. Half is carried by phonons that are faster than 1.7 km/s, and half by those that live longer than 0.34 ps. These medians follow whichever modes still carry the heat, so more scattering can raise them.", "By frequency, in steps of 100 cm⁻¹ from zero, the shares of the heat are 58, 13, 23, 0, 0, 0 and 0%, with 5% above 700. By branch, counted from the lowest at each wavevector, the first 6 carry 1, 47, 4, 2, 0 and 0%, and the other 102 together 46%.", "These are the 8 modes with the largest shares of the heat on this mesh of 125 wavevectors, each with its number of equivalent wavevectors, its frequency, speed and lifetime, and their joint share: branch 2 at q = (1/5, 0, 0), ×2, 18 cm⁻¹, 1.7 km/s, 12 ps, 41.2%; branch 2 at q = (2/5, 0, 0), ×2, 32 cm⁻¹, 1.3 km/s, 2.3 ps, 2.9%; branch 34 at q = (1/5, 2/5, 1/5), ×8, 217 cm⁻¹, 1.5 km/s, 0.43 ps, 2.5%; branch 3 at q = (0, 0, 1/5), ×2, 31 cm⁻¹, 3.4 km/s, 0.15 ps, 1.8%; branch 33 at q = (1/5, 2/5, 1/5), ×8, 214 cm⁻¹, 1.8 km/s, 0.20 ps, 1.6%; branch 4 at q = (2/5, 0, 2/5), ×4, 39 cm⁻¹, 0.87 km/s, 1.3 ps, 1.4%; branch 3 at q = (0, 1/5, 0), ×2, 40 cm⁻¹, 3.8 km/s, 0.08 ps, 1.4%; branch 34 at q = (1/5, 2/5, 0), ×4, 218 cm⁻¹, 1.8 km/s, 0.34 ps, 1.4%. The modes nearest Γ also stand for the longer waves that the mesh misses, so their shares, and those of the lowest frequencies, depend on the mesh. The four-phonon rates are sampled at random, so the lifetime and share of a mode that is scattered mostly that way can be far off.", "It would be 8% higher without four-phonon scattering, the same with one isotope of each element, and the same by relaxation times, which treat every collision as resisting the flow. Tunnelling between modes gives 99% of it, or 2.0 W/(m K), which is left out of the shares of the heat above. In grains of 100 nm, whose walls scatter every phonon, it is 2.05 W/(m K), or 100% as much. That includes 2.0 W/(m K) of tunnelling, which was calculated again with the walls' scattering added to the modes' widths. Of the heat in those grains, tunnelling aside, half is carried below 64 cm⁻¹ and nine tenths below 229, and the lowest three branches carry 47%. Tunnelling isn't calculated again for the mean values without four-phonon scattering and with one isotope of each element, but is held at 2.0 W/(m K).", "By the fitted force constants, the lowest optical mode at Γ is 43 cm⁻¹, with 72% of its kinetic energy on N (63% on N1) and 22% on Cs; and the lowest mode of the waves that double the cell, at q = (0, 1/2, 0), is 20 cm⁻¹, with 59% of its kinetic energy on N (51% on N1) and 33% on Cs. Under 40 cm⁻¹ the fit can be off by tens of cm⁻¹, and can hide a weak instability. A mode can be low because its atoms are heavy, so these shares needn't show which atom is held most loosely.", "At 300 K its phonons are strongly damped. Heat then also shifts their frequencies, which is left out, and can change the value by a third or more. The widths and the four-phonon share may be too high, and the conductivity too low, since the crystal has stiff bonds, with phonons up to 3444 cm⁻¹, and where such bonds swing, as in a molecular ion, this method can overstate four-phonon scattering. Hydrogen's zero-point motion is large, and its effect on the force constants is left out. In our test, r²SCAN gave LiH 1.5 times its measured conductivity, and NaH 3 times a pressed pellet's.", "A separate calculation of its harmonic spectrum, by frozen waves, found no imaginary mode at its own wavevectors."]}, "run_times": {"this_property": ["Drawing of randomly displaced supercells: 3 s on 4 vCPUs (AMD EPYC).", "r²SCAN+rVV10 single point, 44 runs: from 7 s (108 atoms, 4 k-points) to 31 s (180 atoms, 2×2×2 k-mesh) on 16 vCPUs (AMD EPYC), summing to 9.6 min.", "r²SCAN DFPT permittivity and Born charges with their ground state (36 atoms, 36 k-points, further k-points of its own for the field's response): 15 s on 16 vCPUs (AMD EPYC).", "phono3py and FourPhonon, phonon Boltzmann transport with three-phonon scattering and randomly sampled four-phonon processes, after a fit of force constants to given forces (36 atoms, 125 three-phonon q-points): 6.1 min on 16 vCPUs (AMD EPYC).", "Together these used 4.3 vCPU-hours."]}}